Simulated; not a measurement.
{"formula": "TlZnScCl6", "space_group": "P-31c", "property": "electric field gradients and quadrupole couplings", "method": {"name": "r²SCAN+rVV10", "program": "dft", "known_error": "In our tests on 74 crystals, 83 quadrupole couplings of various elements lay typically 10% from the measured ones, and within 25% four times in five, though small ones can be far off."}, "notes": ["The gradients are for atoms at rest. Vzz is the tensor's principal value of largest size. A coupling is the size of eQVzz/h, for the isotope's tabulated quadrupole moment Q (Stone, IAEA, INDC(NDS)-0833, 2021).", "Spin–orbit coupling is left out, which can move the gradients at and beside Tl. In our tests it moved some heavy elements' by next to nothing, and Bi's in Bi₂Se₃ by over half.", "We haven't compared a gradient at Tl with measurement, so the known error doesn't cover it.", "The remaining notes are on the crystal's structure and ground state.", "The gap of a halide in r²SCAN+rVV10 is typically 25 to 35% too narrow, by our tests."], "values": {"sites": {"Tl": {"Vzz_1e21_V_per_m2": -5.32, "asymmetry": 0.0}, "Zn": {"Vzz_1e21_V_per_m2": -0.26, "asymmetry": 0.0, "isotope": "67Zn", "quadrupole_coupling_size_MHz": 0.78, "highest_NQR_line_MHz": 0.234}, "Sc": {"Vzz_1e21_V_per_m2": 0.096, "asymmetry": 0.0, "isotope": "45Sc", "quadrupole_coupling_size_MHz": 0.512, "highest_NQR_line_MHz": 0.11}, "Cl": {"Vzz_1e21_V_per_m2": -6.66, "asymmetry": 0.37, "Vzz_axis": "at 89° to its shortest bond (to Zn)", "isotope": "35Cl", "quadrupole_coupling_size_MHz": 13.2, "highest_NQR_line_MHz": 6.73}}}, "structure": {"cell": {"a": 6.421, "c": 13.852}, "sites": [["Tl", "2b", 0, 0, 0], ["Zn", "2c", "1/3", "2/3", 0.25], ["Sc", "2d", "2/3", "1/3", 0.25], ["Cl", "12i", 0.0039, 0.375, 0.1474]], "relaxed_in": "r²SCAN+rVV10", "starting_structure": "a calculated one from the Alexandria database"}, "ground_state": {"method": "r²SCAN+rVV10", "program": "dft", "energy_above_hull_meV_per_atom": 32, "magnetic_order": "none"}, "notes_on_the_results": {"notes": ["By Löwdin's projections, Cl's p orbital along the axis of Vzz holds 1.91 electrons, and the two across it 1.81 each on average. These counts move charge from anions to cations, so they compare only between sites with like neighbours, and to about 0.03 electron. In our tests an imbalance of under 0.2 electron followed the gradient poorly."]}, "run_times": {"this_property": ["r²SCAN+rVV10 single point with electric field gradients (18 atoms, 108 k-points): 15 s on 16 vCPUs (Intel Xeon).", "r²SCAN+rVV10 single point (18 atoms, 108 k-points): 13 s on 16 vCPUs (Intel Xeon).", "Together these used 7.5 vCPU-minutes."]}}